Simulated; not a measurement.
{"formula": "SrScCu2", "space_group": "P4/mmm", "property": "electric field gradients and quadrupole couplings", "method": {"name": "r²SCAN", "program": "dft", "known_error": "In our tests on 74 crystals, 83 quadrupole couplings of various elements lay typically 10% from the measured ones, and within 25% four times in five, though small ones can be far off."}, "notes": ["The gradients are for atoms at rest. Vzz is the tensor's principal value of largest size. A coupling is the size of eQVzz/h, for the isotope's tabulated quadrupole moment Q (Stone, IAEA, INDC(NDS)-0833, 2021)."], "caution": "Some of these results are doubtful; see the notes after them.", "structure": {"cell": {"a": 3.46, "c": 7.076}, "sites": [["Sr", "1a", 0, 0, 0], ["Sc", "1b", 0, 0, 0.5], ["Cu", "2h", 0.5, 0.5, 0.317]], "relaxed_in": "r²SCAN", "starting_structure": "a calculated one from the Alexandria database"}, "values": {"sites": {"Sr": {"Vzz_1e21_V_per_m2": -8.11, "asymmetry": 0.0, "isotope": "87Sr", "quadrupole_coupling_size_MHz": 59.8, "highest_NQR_line_MHz": 9.97}, "Sc": {"Vzz_1e21_V_per_m2": 3.14, "asymmetry": 0.0, "isotope": "45Sc", "quadrupole_coupling_size_MHz": 16.7, "highest_NQR_line_MHz": 3.57}, "Cu": {"Vzz_1e21_V_per_m2": -2.42, "asymmetry": 0.0, "Vzz_axis": "along c (towards a neighbouring Cu)", "isotope": "63Cu", "quadrupole_coupling_size_MHz": 12.9, "highest_NQR_line_MHz": 6.43}}}, "ground_state": {"method": "r²SCAN", "program": "dft", "energy_above_hull_meV_per_atom": 120, "magnetic_order": "none"}, "notes_on_the_results": {"notes": ["By Löwdin's projections, Cu's d orbitals hold 9.72 electrons, and dxy + dx²−y² − (dxz + dyz)/2 − dz² is −0.01, with z along the axis of Vzz. These counts move charge from anions to cations, so they compare only between sites with like neighbours, and to about 0.03 electron. A positive imbalance makes Vzz more positive, but uneven p orbitals, which aren't counted, often outweigh it.", "At Sr and Sc, a coarser mesh of k-points may change the gradient by up to a quarter, or by 0.04 × 10²¹ V/m² where it is small."]}, "run_times": {"this_property": ["r²SCAN single point with electric field gradients (4 atoms, 11,264 k-points): 18 s on 16 vCPUs (AMD EPYC).", "r²SCAN single point with electric field gradients (4 atoms, 4,624 k-points): 22 s on 4 vCPUs (AMD EPYC).", "r²SCAN single point (4 atoms, 2,560 k-points): 17 s on 4 vCPUs (AMD EPYC).", "Together these used 7.4 vCPU-minutes."]}}